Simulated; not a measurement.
{"formula": "C5H11N", "space_group": "P2_1/c", "property": "refractive index and optical absorption", "method": {"name": "r²SCAN+rVV10 by independent particles, moved to HSE06's gap, without excitons, local fields, phonons or spin–orbit coupling", "program": "dft", "known_error": "In our tests on three crystals of molecules or rare-gas atoms the refractive index was 6 to 9% too high, partly because their relaxed cells are denser than the measured ones."}, "notes": ["The onsets rest on HSE06's gap, which is too narrow in such crystals, and leave out excitons, which lower a real edge and so take back much of that error, or reverse it. In our two tests, that gap lay 0.3 and 0.4 eV above the measured edge of absorption.", "Coordinates of k are in the reciprocal axes of the conventional cell.", "The remaining notes are on the crystal's structure and ground state.", "In a crystal of molecules, the gap in r²SCAN+rVV10 was typically 35 to 45% narrower than by G₀W₀ in our tests."], "values": {"refractive_index_at_long_wavelengths": 1.59, "electronic_permittivity": 2.54, "refractive_index_at_589_nm": 1.61, "refractive_index_at_589_nm_by_polarisation": {"along b": 1.6, "along c": 1.6, "perpendicular to the bc plane": 1.62}, "birefringence_at_long_wavelengths": 0.016, "birefringence_at_589_nm": 0.017, "abbe_number": 63, "onset_of_direct_absorption_at_1_per_μm_eV": 5.85, "onset_above_band_gap_eV": 0.14, "onset_of_direct_absorption_at_10_per_μm_eV": 6.64, "direct_absorption_at_589_nm_per_μm": 0, "efficiency_of_an_ideal_solar_cell_0.5_μm_thick_by_direct_absorption_percent": 0.0}, "structure": {"cell": {"a": 8.441, "b": 5.137, "c": 11.781, "beta": 97.21}, "sites": [["C", "4e", 0.1297, 0.1654, 0.1215], ["C", "4e", 0.1836, 0.1663, 0.2502], ["C", "4e", 0.2671, 0.5882, 0.7874], ["C", "4e", 0.2707, 0.1038, 0.0566], ["C", "4e", 0.3487, 0.6503, 0.6003], ["H", "4e", 0.0375, 0.0161, 0.1016], ["H", "4e", 0.0747, 0.1482, 0.5938], ["H", "4e", 0.0818, 0.196, 0.2977], ["H", "4e", 0.1789, 0.7481, 0.7751], ["H", "4e", 0.2327, 0.0898, 0.9646], ["H", "4e", 0.2671, 0.1724, 0.7712], ["H", "4e", 0.2613, 0.6905, 0.0801], ["H", "4e", 0.3122, 0.5823, 0.8787], ["H", "4e", 0.3589, 0.2612, 0.07], ["H", "4e", 0.4526, 0.695, 0.5567], ["H", "4e", 0.4597, 0.6984, 0.2491], ["N", "4e", 0.4012, 0.6329, 0.7228]], "relaxed_in": "r²SCAN+rVV10", "starting_structure": "a measured one from the Crystallography Open Database"}, "ground_state": {"method": "r²SCAN+rVV10", "program": "dft", "energy_above_hull_meV_per_atom": 78, "magnetic_order": "none"}, "notes_on_the_results": {"notes": ["Every transition is moved up by 1.07 eV, which makes the least direct gap 5.81 eV, as in HSE06. The band gap in HSE06 is 5.72 eV, and without phonons nothing is absorbed between the two.", "The transition across r²SCAN+rVV10's least direct gap, at a point near k = (0.17, 0, 0), is weak: its Kane energy 2|p|²/m is 0.09 eV, as a mean over polarisations. That is summed over the 2 transitions within about 0.03 eV of the lowest. No transition at that point up to 3.0 eV higher has a mean Kane energy of 1 eV.", "Some polarisation reaches 1 per μm at 5.83 eV, and at 6.05 eV all of them do, a spread of 0.22 eV. The first polarisation lies at 22° from a and the last at 13° from c, 88° apart.", "Up to 13 eV, the mean ε₂, smoothed by 0.1 eV, has a peak of 0.50 at 6.7 eV.", "The remaining notes are on the crystal's structure and ground state.", "Its volume ends 7% smaller than in the measured structure from which it began. The calculation leaves out thermal and zero-point expansion."]}, "run_times": {"this_property": ["HSE06 single point with band energies (68 atoms, 12 k-points, bands at 7 k-points): 19 s on 16 vCPUs (AMD EPYC).", "r²SCAN+rVV10 single point with independent-particle optics (68 atoms, 36 k-points, 18-point k-mesh for the optics, 212 bands, k·p interpolation between the k-points): 42 s on 16 vCPUs (AMD EPYC).", "r²SCAN+rVV10 single point with independent-particle optics (68 atoms, 36 k-points, 1 k-point for the optics, 100 empty bands): 22 s on 16 vCPUs (AMD EPYC).", "Together these used 22 vCPU-minutes."]}}